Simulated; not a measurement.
{"formula": "Cs2PbFeCl6", "space_group": "Immm", "property": "magnetic ground state among collinear orders", "method": {"name": "r²SCAN+U+rVV10 (U = 2.5 eV on Fe)", "program": "dft", "known_error": "On oxides and halides with a U in our tests, it told rightly whether a magnet has a net moment or is an antiferromagnet in 158 of 184, missed measured ordered moments by 0.3 μB on average, and gave an order to 10 of 11 that really have none. Its competing phases and elements may have used any of our builds. Put on one zero, their energies agreed within 0.13 meV per atom in nine of ten, but about one magnetic run in fifty ended in another state."}, "notes": ["The moments are spins alone, and a site's is that within a sphere whose radius is about 0.4 of its atom's shortest bond.", "The values with spin–orbit coupling rest on a further run, with no atom moved and the spins started along c. All the others leave it out.", "In our tests on five chlorides and bromides, the gap in r²SCAN with a U was up to 1.5 eV too narrow.", "With spin–orbit coupling a gap in r²SCAN+U+rVV10 is usually too narrow, so it needn't be nearer the real one than the gap without.", "With a U, an order of the d orbitals can distort a crystal far more than it really does."], "caution": "Some of these results are doubtful; see the notes after them.", "values": {"magnetic_order": "antiferromagnetic", "kind_of_order_is_decided_in_this_method": true, "net_moment_μB_per_formula_unit": 0.0, "site_moments_μB": {"Fe": [3.6, -3.6]}, "with_spin_orbit": {"sizes_of_spin_moments_μB": {"Fe": 3.59}}, "without_it_on_the_same_k_points": {"sizes_of_spin_moments_μB": {"Fe": 3.6}}, "list_of_orders": [{"order": "the ground state's order (spins opposed in none of the Fe–Fe pairs at 7.46 Å and half at 7.50 Å)", "energy_meV_per_magnetic_atom": -10.9}, {"order": "spins opposed in all of the Fe–Fe pairs at 7.46 Å and half at 7.50 Å", "energy_meV_per_magnetic_atom": -0.8}, {"order": "spins opposed in none of the Fe–Fe pairs at 7.46 Å and all at 7.50 Å", "energy_meV_per_magnetic_atom": -0.4}, {"order": "parallel spins", "energy_meV_per_magnetic_atom": 0}]}, "structure": {"cell": {"a": 7.461, "b": 7.512, "c": 10.637}, "sites": [["Cs", "4i", 0, 0, 0.251], ["Pb", "2b", 0, 0.5, 0.5], ["Fe", "2d", 0.5, 0, 0.5], ["Cl", "4j", 0.5, 0, 0.2651], ["Cl", "8n", 0.2326, 0.2664, 0]], "relaxed_in": "r²SCAN+U+rVV10 (U = 2.5 eV on Fe)", "starting_structure": "a calculated one from the Open Quantum Materials Database"}, "ground_state": {"method": "r²SCAN+U+rVV10", "program": "dft", "energy_above_hull_meV_per_atom": 15}, "notes_on_the_results": {"notes": ["By their coarse meshes of k-points, the list's energies can be several meV off.", "The crystal's structure is within 0.1 Å of space group Fm-3m.", "The crystal's relaxation began in space group Fm-3m with 10 atoms in the primitive cell, and didn't keep that symmetry.", "Spins are parallel out to 7.46 Å, and opposed in 3/5 of the Fe–Fe pairs at 7.51 Å and in all at 10.59 Å. The spins form alternating (0 1 −1) layers, 6.1 Å apart. In the usual cubic axes of the undistorted crystal, they are (111) layers. With its spins parallel, the net moment is 4.00 μB per formula unit, which counts the spin outside the spheres too.", "This is the lowest state found from five collinear starts. The list's distances and energies, per Fe, are from rougher runs with fewer k-points, on the structure relaxed from parallel spins. With the full k-points, and relaxed only where that promised a gain, this state lies 6.1 meV per Fe below parallel spins. Relaxing this order promised next to no gain, so its structure is the one to which the parallel start relaxed. The list leaves out the state without moments, which lies at +2208.", "The electrons with a U may settle in several states, and this is the lowest that a search found in this cell. The orbitals with a U have less symmetry than the starting structure, and the atoms were free to follow. A run that starts from free atoms' orbitals, with high parallel spins, ends instead in a metal. That lies 114 meV per atom above the lowest state that a search of the orbitals finds, with both on a starting guess that a learned potential had relaxed and DFT hadn't."]}}